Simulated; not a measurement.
{"formula": "Sr3BiN", "space_group": "Pm-3m", "property": "Seebeck coefficient against doping and temperature", "of": {"carriers": "electrons"}, "method": {"name": "Boltzmann equation at a constant relaxation time, on r²SCAN's bands with spin–orbit coupling and without rVV10", "program": "The DFT code and BoltzTraP2 26.3.1", "known_error": "In our tests on 18 doped crystals with gaps under 1 eV in r²SCAN, it missed 76 measured coefficients by 24 μV/K in the median, and nine in ten by under 100."}, "notes": ["BoltzTraP2 interpolated the bands from 58 k-points that symmetry leaves distinct, and misses further points near the edges by about 1 meV.", "The undoped values hang on the gap, and the coefficient above all on the assumption that electrons and holes have the same relaxation time. At 300 K they hold only for a perfect crystal, since a real one's defects can outnumber so few carriers.", "Each mass is that of one parabolic band with as many electrons and the same conductivity or Seebeck coefficient. Those are of the electrons alone, and count the undoped crystal's own among them.", "While one sign of carrier conducts, the coefficient depends on how the relaxation time changes with energy, and not on its length. The second set of values has scattering in proportion to the density of states, which in doped crystals missed measurements by more, nearly always falling short, and sometimes had the wrong sign.", "Doping only moves the Fermi level in the static crystal's bands, which is crude at 10²¹ per cm³. Phonon drag and polarons are left out, and whether the crystal can be so doped or so heated isn't calculated.", "The remaining notes are on the crystal's structure and ground state.", "The ground state's two gaps alone don't show whether spin–orbit coupling has inverted the bands.", "Without spin–orbit coupling, the gap in r²SCAN+rVV10 of a compound of Pb, Bi or Po can be far wider than the real one, as it is in PbTe and Bi₂Te₃.", "With spin–orbit coupling a gap in r²SCAN+rVV10 is usually too narrow, unless the bands are inverted, so it needn't be nearer the real one than the gap without."], "caution": "Some of these results are doubtful; see the notes after them.", "structure": {"cell": {"a": 5.199}, "sites": [["Sr", "3c", 0, 0.5, 0.5], ["Bi", "1a", 0, 0, 0], ["N", "1b", 0.5, 0.5, 0.5]], "relaxed_in": "r²SCAN+rVV10", "starting_structure": "a calculated one from the Materials Project"}, "values": {"net_doping_per_cm3": [1e+18, 1e+19, 1e+20, 1e+21], "seebeck_coefficient_microvolt_per_K": {"300 K": [-393, -206, -74, null], "600 K": [-263, -298, -135, null], "900 K": [-43, -258, -184, null]}, "seebeck_coefficient_with_scattering_by_density_of_states_microvolt_per_K": {"300 K": [-329, -148, -38, null], "600 K": [-96, -229, -81, null], "900 K": [64, -142, -118, null]}, "conductivity_over_relaxation_time_1e18_per_ohm_m_s": {"300 K": [0.094, 0.91, 7.5, null], "600 K": [0.13, 0.8, 7.1, null], "900 K": [0.59, 0.92, 6.8, null]}, "undoped_seebeck_coefficient_microvolt_per_K": {"300 K": 126, "600 K": 41, "900 K": 0}, "undoped_seebeck_coefficient_with_scattering_by_density_of_states_microvolt_per_K": {"300 K": 354, "600 K": 170, "900 K": 92}, "undoped_conductivity_over_relaxation_time_1e18_per_ohm_m_s": {"300 K": 0.0012, "600 K": 0.1, "900 K": 0.59}, "undoped_carriers_of_each_sign_per_cm3": {"300 K": 4900000000000000.0, "600 K": 5.5e+17, "900 K": 3.8e+18}, "fermi_level_above_the_conduction_band_bottom_eV": {"300 K": [-0.05, 0.02, 0.14, null], "600 K": [-0.16, -0.04, 0.12, null], "900 K": [-0.19, -0.12, 0.09, null]}, "conductivity_mass_in_electron_masses": {"300 K": [0.3, 0.31, 0.38, null], "600 K": [0.35, 0.35, 0.4, null], "900 K": [0.39, 0.39, 0.42, null]}, "seebeck_mass_in_electron_masses": {"300 K": [0.46, 0.47, 0.55, null], "600 K": [0.51, 0.52, 0.57, null], "900 K": [0.56, 0.57, 0.6, null]}, "highest_power_factor_over_relaxation_time_1e10_W_per_m_K2_s": {"300 K": 4.4, "600 K": 13, "900 K": 26}, "doping_at_that_power_factor_per_cm3": {"300 K": 4e+19, "600 K": 1e+20, "900 K": 5e+20}, "seebeck_coefficient_at_that_power_factor_microvolt_per_K": {"300 K": -122, "600 K": -120, "900 K": -96}, "with_a_coefficient_of_at_least_100_microvolt_per_K": {"highest_power_factor_over_relaxation_time_1e10_W_per_m_K2_s": {"900 K": 26}, "doping_at_that_power_factor_per_cm3": {"900 K": 4e+20}, "seebeck_coefficient_at_that_power_factor_microvolt_per_K": {"900 K": -101}}, "gap_of_these_bands_eV": 0.36}, "ground_state": {"method": "r²SCAN+rVV10", "program": "dft", "energy_above_hull_meV_per_atom": 0, "magnetic_order": "none"}, "notes_on_the_results": {"notes": ["The undoped crystal's own electrons and holes change the coefficient by 10 μV/K or more up to 10¹⁸ per cm³ at 600 K and up to 10¹⁹ at 900 K, and the second set's often at heavier doping and lower temperature too. Those values hang on the gap, and on giving electrons and holes the same relaxation time. r²SCAN usually makes a gap too narrow. HSE06 gives these bands a gap of 0.58 eV.", "The bands have a gap of 0.36 eV, against a gap of 0.57 eV without spin–orbit coupling.", "Within 0.3 eV of their bottom, the conduction bands have minima at Γ (one valley, shared by 2 bands).", "A null Seebeck coefficient at one doping is where the Fermi level would lie over 0.5 eV beyond the gap, which wasn't calculated.", "The highest power factor is sought among the dopings of 10¹⁷ to 10²¹ per cm³ that give the coefficient the carriers' own sign, and leave the Fermi level within 0.5 eV of the gap. At 900 K its coefficient is under 100 μV/K in size, so the carriers' own conduction of heat would leave a poor thermoelectric.", "The remaining notes are on the crystal's structure and ground state.", "Learned potentials relaxed some other structures of this formula and put them higher, and DFT didn't calculate them, so one may still be lower."]}, "run_times": {"this_property": ["r²SCAN single point, 2 runs (5 atoms): 5 s (54 k-points) and 6 s (256 k-points) on 4 vCPUs (AMD EPYC).", "r²SCAN single point with band energies, 2 runs (5 atoms, 256 k-points): 5 s (bands at 2 k-points) and 10 s (bands at 44 k-points) on 4 vCPUs (AMD EPYC).", "r²SCAN+SOC single point with band energies, 4 runs (5 atoms, 128 k-points): from 12 s (bands at 11 k-points) to 17 s (bands at 35 k-points) on 4 vCPUs (AMD EPYC), summing to 56 s.", "BoltzTraP2, band interpolation and Boltzmann transport (5 atoms, 11 bands, 58 irreducible k-points): 6 s on 4 vCPUs (AMD EPYC).", "BoltzTraP2, band interpolation and search for valleys (5 atoms, 11 bands, 58 irreducible k-points): 6 s on 4 vCPUs (AMD EPYC).", "Together these used 6.3 vCPU-minutes."]}}